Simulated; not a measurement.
{"formula": "Pd12SiBi3", "space_group": "P4/mmm", "property": "Bader charges", "method": {"name": "r²SCAN, with Bader's analysis of the density", "program": "our DFT code", "known_error": "In our tests on over 100 crystals, our DFT code's and VASP's mean charges of an element differed by 0.01 e in the median, and by about 0.3 e at most, in perchlorates, where our DFT code's match a calculation with all the electrons."}, "notes": ["Sites are numbered by element in the order of the structure's list, and are given only where an element's atoms differ by 0.05 e or more.", "A Bader charge is not an oxidation state: in a salt it's usually smaller, and in an alloy it also counts how the atoms share the space.", "Our own script averages the atoms' charges, and gives any maximum of the density on a bond between two like atoms of a non-metal or metalloid to those atoms.", "Electrons between the atoms, as in an electride, count as an atom's unless the density has a maximum there.", "The values leave out spin–orbit coupling."], "structure": {"cell": {"a": 4.062, "c": 16.017}, "sites": [["Pd", "1a", 0, 0, 0], ["Pd", "1b", 0, 0, 0.5], ["Pd", "2g", 0, 0, 0.2399], ["Pd", "4i", 0, 0.5, 0.1076], ["Pd", "4i", 0, 0.5, 0.3706], ["Si", "1c", 0.5, 0.5, 0], ["Bi", "1d", 0.5, 0.5, 0.5], ["Bi", "2h", 0.5, 0.5, 0.2402]], "relaxed_in": "r²SCAN", "starting_structure": "a calculated one from the Alexandria database"}, "values": {"mean_charges_e": {"Pd": -0.21, "Si": 0.62, "Bi": 0.64}, "charges_of_unlike_sites_e": {"Pd1": -0.11, "Pd2": -0.22, "Pd3": -0.23, "Pd4": -0.22, "Pd5": -0.22}, "mean_basin_volumes_Å3": {"Pd": 16.2, "Si": 12.4, "Bi": 18.9}}, "ground_state": {"method": "r²SCAN", "program": "our DFT code", "energy_above_hull_meV_per_atom": 83, "magnetic_order": "none"}, "run_times": {"this_property": ["Our DFT code, r²SCAN single point with Bader charges (16 atoms, 324 k-points): 55 s on 4 vCPUs (Intel Xeon)."]}}